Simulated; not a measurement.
{"formula": "Zr2Au6Al", "space_group": "C2/m", "property": "orbital make-up of the electronic states", "method": {"name": "r²SCAN, with Löwdin's projections of the states", "program": "our DFT code", "known_error": "In our tests on 61 crystals, our DFT code and VASP agreed within 0.05 eV on a centre and 1 point on a share nine times in ten, but another choice of orbitals often changes a share by 10 to 60% of itself, and typically moves a centre by 0.1 eV, or by 0.3 for an early metal's d and 0.7 for a metal's p."}, "notes": ["Our DFT code projects the states on free atoms' orbitals, made orthogonal by Löwdin's method, and our own script averages over energy, so counts and shares are approximate.", "A shell's centre is the mean energy of the middle 80% of its filled states, over all its element's atoms, and its marks are the means around their 10% and 90% points. Its count includes its share of the bonds, so a formally empty shell has one too.", "Energies are from the Fermi level, and states are counted down to −12 eV, or −17 for Zr 4d and Al 3p. A shell may have gaps between its marks, so its centre is a mean and needn't be a level. Weight in a distant band can pull a mark far out, and the centre too.", "Densities of states are of both spins, and are converged to about 5%, except beside narrow peaks and in dips. Those at the Fermi level are averaged over about 0.1 eV, so beside a steep edge they take in its tail.", "The rest of the states lies in shells that aren't named, such as most elements' outer s, or in no orbital, as between the atoms. Most metals' empty p shells aren't projected on, so their neighbours' counts and shares take in part of that weight.", "These states are calculated without spin–orbit coupling, which would split Au 5d."], "structure": {"cell": {"a": 4.996, "b": 15.192, "c": 4.944, "beta": 119.42}, "sites": [["Zr", "4g", 0, 0.1629, 0], ["Au", "4i", 0.3313, 0, 0.1706], ["Au", "8j", 0.1695, 0.3363, 0.3343], ["Al", "2c", 0, 0, 0.5]], "relaxed_in": "r²SCAN", "starting_structure": "a calculated one from the Alexandria database"}, "values": {"filled_shells": {"Zr 4d": {"electrons_per_atom": 3.1, "centre_eV": -3.06, "lower_mark_eV": -6.8, "upper_mark_eV": -0.5}, "Au 5d": {"electrons_per_atom": 9.6, "centre_eV": -5.29, "lower_mark_eV": -6.8, "upper_mark_eV": -3.6}, "Al 3p": {"electrons_per_atom": 2.5, "centre_eV": -4.24, "lower_mark_eV": -7.6, "upper_mark_eV": -0.9}}, "states_at_the_fermi_level_per_eV_per_atom": 0.27, "mean_states_per_eV_per_atom_in_ranges_from_the_fermi_level": {"−1.5 to 0 eV": 0.38, "−0.3 to 0 eV": 0.24, "0 to 0.3 eV": 0.33, "0 to 1.5 eV": 0.48}, "shares_at_the_fermi_level_percent": {"Zr 4d": 50, "Au 5d": 13, "Al 3p": 6, "the rest": 31}, "states_at_the_fermi_level_per_eV_per_atom_of_its_element": {"Zr 4d": 0.6, "Au 5d": 0.051, "Al 3p": 0.15}}, "ground_state": {"method": "r²SCAN", "program": "our DFT code", "energy_above_hull_meV_per_atom": 35, "magnetic_order": "none"}, "notes_on_the_results": {"notes": ["Within 1.5 eV of the Fermi level the density of states, per eV and atom and averaged over about 0.1 eV, is highest (1.02) at the upper end of that range. Within 1.5 eV of the Fermi level it is lowest (0.24) at −0.20 eV."]}, "run_times": {"this_property": ["Our DFT code, r²SCAN single point with density of states (9 atoms, 648 k-points, 3,840-point k-mesh for the density of states): 73 s on 16 vCPUs (AMD EPYC)."]}}